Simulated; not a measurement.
{"property": "binding energies and charge levels of a defect pair", "host": "monoclinic HfO₂", "formula": "HfO2", "space_group": "P2_1/c", "defect": "Sc on a site of Hf next to W on a site of Hf", "symbol": "Sc_Hf–W_Hf", "method": "The defects' values and the gaps are calculated by DFT, and not measured. The main ones are the hybrid HSE06's, with PBE0's and r²SCAN's beside them where those were obtained. The program is the DFT code, a plane-wave PAW code, at 420 eV, with one mean-value k-point in each supercell. In every functional the cell is held at r²SCAN's lattice, and the host's sites and the distances between them are r²SCAN's. At each charge r²SCAN relaxed many starts in the small cell (sites, bonds made or broken, spins and random moves), and the best of those in the main cell. HSE06 then relaxed the best few at the charges that might be stable, with further starts where a carrier might settle on one atom. PBE0, whose gap is wider, relaxed HSE06's lowest states again. Charged cells have Kumagai and Oba's correction (Phys. Rev. B 89, 195205), by our own code, with the static permittivity. Band edges are the perfect crystal's in the same functional, a hybrid's from a coarse mesh plus r²SCAN's change to a fine one, and they aren't shifted to the measured gap. As a check of the size, r²SCAN's lowest structures were relaxed again in the large cell. There is no spin–orbit coupling, dispersion term or vibrational energy. Each run's spin is collinear and fixed. Open shells with no net spin were tried only on dangling bonds in a covalent crystal, or where some moments had turned over by themselves. Holes on separate anions were mostly tried only with parallel spins, so their net spin is undecided.", "known_error": "Against 60 measured levels of pairs, most of them in Si and none a deep one in an oxide, this method's HSE06 missed by 0.09 eV on average and by at most 0.42, so close levels or spins may be in the wrong order, and 14 of the 60 came out metastable or at or beyond a band's edge. Against 18 measured binding energies HSE06 missed by 0.21 eV on average and by at most 0.74, nearly always binding too strongly. Other functionals' values weren't checked against measurements. Levels in wide-gap oxides and nitrides are probably less sure, since they move with the share of exact exchange. The large cell moved about 95% of r²SCAN's levels and bindings by 0.09 eV or less, though it tends to move a layered host's further. Searching 61 defects again, with three times the random moves, found a lower state in HSE06 for 5 of them, by 0.2 to 0.5 eV, and at 7 of 183 stable charges.", "definitions": "The two parts are nearest neighbours of their kinds of site, and an interstitial lies beside its partner or on an atom beside it. A binding energy is the separate parts' energy less the pair's, so it's positive where they attract. At a fixed charge the parts share it in the cheapest way that their counted states allow, which may leave a hole (h⁺) or an electron (e⁻) to the crystal. At a given Fermi level each has its own stable charge, and electrons come and go at that level. A neutral defect is the lowest of its neutral state and its charged ones with their carriers given to the crystal, at the band's edge or self-trapped. Each charge has the lowest sites, shape and spin that were found for it, so a level may join states on unlike sites. Levels are thermodynamic. Stable charges, structures and unlabelled values are HSE06's. A level at or just beyond an edge is of a localised state, and may lie inside the real gap, above all where HSE06's is too narrow. Another functional's values are for the same charges, from its own valence band, and may lie outside its own gap. They're left out where no such state was obtained in it, or its lowest isn't counted. A state isn't counted if a carrier has over 30% of its weight spread on the far half of the atoms, so shallow, hydrogen-like levels are missing, and such a donor or acceptor shows as charged across the gap. Nor is one in which the host breaks down at an extreme charge, by joining its anions with more holes than the parts bring or by further atoms leaving their sites, though most that have a milder charge's shape do count, as do most pairs with v_O at +2. Such states weren't searched in full. A state's energy is its cell's less the perfect cell's, with its electrons exchanged at the valence band's top and no reservoir for its atoms. Its nearest atoms are in Å from its middle. An atom's moment is the spin in its share of the cell, which can be a neighbour's dangling bond's. A small v is a vacancy.", "notes_with_values_in_HSE06_unless_they_name_another_method": ["Some of these results are doubtful; see the notes after them."], "band_gap_eV": {"HSE06": 5.69, "PBE0": 6.45, "r2SCAN": 4.59}, "binding_energies": {"at_fixed_charge": [{"reaction": "Sc_Hf(0) + W_Hf(+2) → Sc_Hf–W_Hf(+2)", "binding_eV": {"HSE06": 0.17, "PBE0": 0.17}}, {"reaction": "Sc_Hf(-1) + W_Hf(+2) → Sc_Hf–W_Hf(+1)", "binding_eV": {"HSE06": 0.57, "PBE0": 0.57, "r2SCAN": 0.55, "r2SCAN_in_the_large_cell": 0.54}}, {"reaction": "Sc_Hf(-1) + W_Hf(+1) → Sc_Hf–W_Hf(0)", "binding_eV": {"HSE06": 0.32, "PBE0": 0.32, "r2SCAN": 0.31, "r2SCAN_in_the_large_cell": 0.31}}, {"reaction": "Sc_Hf(-1) + W_Hf(0) → Sc_Hf–W_Hf(-1)", "binding_eV": {"HSE06": 0.07, "PBE0": 0.07, "r2SCAN": 0.07, "r2SCAN_in_the_large_cell": 0.07}}, {"reaction": "Sc_Hf(-1) + W_Hf(-1) → Sc_Hf–W_Hf(-2)", "binding_eV": {"HSE06": -0.13, "PBE0": -0.13, "r2SCAN": -0.13, "r2SCAN_in_the_large_cell": -0.13}}], "by_fermi_level_in_HSE06": [{"fermi_level": "the host's own trapped hole's", "reaction": "Sc_Hf(+1) + W_Hf(+2) + e⁻ → Sc_Hf–W_Hf(+2)", "doubt": "Undecided, since in HSE06 it would move by -1.1 eV with the rearranged states that aren't counted.", "binding_eV": {"HSE06": 0.01}}, {"fermi_level": "mid-gap", "reaction": "Sc_Hf(-1) + W_Hf(+1) → Sc_Hf–W_Hf(+1) + e⁻", "binding_eV": {"HSE06": 0.51}}, {"fermi_level": "the conduction band's bottom", "reaction": "Sc_Hf(-1) + W_Hf(-3) → Sc_Hf–W_Hf(-2) + 2 e⁻", "binding_eV": {"HSE06": -0.43}}], "between_neutral_defects_in_HSE06": {"binding_eV": {"HSE06": 3.23}, "with_their_carriers_in_the_crystal": []}, "further_apart_in_r2SCAN": {"charge": 1, "about": "Some pairings beyond nearest neighbours, on the nearest pair's kinds of site, each relaxed once at its spin, with no search. A negative energy means that it's bound more strongly.", "pairings": [{"sites_apart_Å": 4.54, "energy_above_the_nearest_pair_eV": {"r2SCAN": 0.24}}]}}, "stable_charges_in_HSE06": [2, 1, 0, -1, -2], "charge_transition_levels": [{"transition": "(+2/+1)", "above_valence_band_eV": {"HSE06": 0.15, "PBE0": 0.54}, "below_conduction_band_in_HSE06_eV": 5.53}, {"transition": "(+1/0)", "above_valence_band_eV": {"HSE06": 3.04, "PBE0": 3.41, "r2SCAN": 2.46, "r2SCAN_in_the_large_cell": 2.45}, "below_conduction_band_in_HSE06_eV": 2.65}, {"transition": "(0/-1)", "above_valence_band_eV": {"HSE06": 3.72, "PBE0": 4.1, "r2SCAN": 3.05, "r2SCAN_in_the_large_cell": 3.05}, "below_conduction_band_in_HSE06_eV": 1.97}, {"transition": "(-1/-2)", "above_valence_band_eV": {"HSE06": 5.11, "PBE0": 5.5, "r2SCAN": 4.41, "r2SCAN_in_the_large_cell": 4.4}, "below_conduction_band_in_HSE06_eV": 0.58}], "parts_alone": {"Sc_Hf": {"stable_charges_in_HSE06": [1, 0, -1], "charge_transition_levels": [{"transition": "(+1/0)", "above_valence_band_eV": {"HSE06": 0.27, "PBE0": 0.65}, "below_conduction_band_in_HSE06_eV": 5.42}, {"transition": "(0/-1)", "above_valence_band_eV": {"HSE06": 0.56, "PBE0": 0.94}, "below_conduction_band_in_HSE06_eV": 5.13}]}, "W_Hf": {"stable_charges_in_HSE06": [2, 1, 0, -1, -3], "charge_transition_levels": [{"transition": "(+2/+1)", "above_valence_band_eV": {"HSE06": 2.79, "PBE0": 3.16, "r2SCAN": 2.22, "r2SCAN_in_the_large_cell": 2.22}, "below_conduction_band_in_HSE06_eV": 2.9}, {"transition": "(+1/0)", "above_valence_band_eV": {"HSE06": 3.46, "PBE0": 3.85, "r2SCAN": 2.8, "r2SCAN_in_the_large_cell": 2.8}, "below_conduction_band_in_HSE06_eV": 2.22}, {"transition": "(0/-1)", "above_valence_band_eV": {"HSE06": 4.91, "PBE0": 5.31, "r2SCAN": 4.21, "r2SCAN_in_the_large_cell": 4.21}, "below_conduction_band_in_HSE06_eV": 0.78}, {"transition": "(-1/-3)", "above_valence_band_eV": {"HSE06": 5.53, "PBE0": 5.93, "r2SCAN": 4.78, "r2SCAN_in_the_large_cell": 4.81}, "below_conduction_band_in_HSE06_eV": 0.15}], "levels_of_metastable_charges_between": [{"transition": "(-2/-3)", "above_valence_band_eV": {"HSE06": 5.29, "PBE0": 5.68, "r2SCAN": 4.73, "r2SCAN_in_the_large_cell": 4.78}, "below_conduction_band_in_HSE06_eV": 0.4}]}}, "states": [{"method": "HSE06", "charge": 2, "stable_for_fermi_levels_eV": [0.0, 0.15], "net_spin_μB": 1, "structure": "One Sc lies on a 7-fold site of Hf, with 7 O at 2.08 to 2.30 Å. One W lies on a 7-fold site of Hf, with 7 O at 1.84 to 2.24 Å. Those two atoms are 3.31 Å apart. Its largest moments, in μB, are 0.84 on O.", "energy_eV": {"HSE06": 18924.393}, "of_which_Kumagai_Oba_correction_eV": -0.032, "nearest_atoms": ["Sc -1.25 0.17 -1.07", "W 1.25 -0.17 1.07", "O -0.24 0.90 0.87", "O 0.18 -1.53 1.72", "O 1.90 1.18 2.35", "O 0.63 -0.70 -0.74", "O 2.76 -1.18 0.21", "O -1.84 -1.21 -2.51", "O -2.65 1.40 -0.07", "O -2.25 -1.28 0.12", "O 0.05 1.76 -1.78", "O 2.37 -1.17 2.68", "O 2.35 1.38 -0.12", "O -2.27 1.35 -2.74"], "next_state_found": {"method": "HSE06", "higher_by_eV": {"HSE06": 0.14}, "net_spin_μB": 1, "structure": "One Sc lies on a 7-fold site of Hf, with 7 O at 2.03 to 2.29 Å. One W lies on a 7-fold site of Hf, with 7 O at 1.84 to 2.21 Å. Those two atoms are 3.29 Å apart. Its largest moments, in μB, are 0.75 on O."}}, {"method": "HSE06", "charge": 1, "stable_for_fermi_levels_eV": [0.15, 3.04], "net_spin_μB": 0, "structure": "One Sc lies on a 7-fold site of Hf, with 7 O at 2.03 to 2.30 Å. One W lies on a 7-fold site of Hf, with 7 O at 1.84 to 2.21 Å. Those two atoms are 3.30 Å apart.", "energy_eV": {"HSE06": 18924.548}, "of_which_Kumagai_Oba_correction_eV": -0.101, "nearest_atoms": ["Sc -1.21 0.23 -1.10", "W 1.21 -0.23 1.10", "O -0.28 0.84 0.91", "O 0.13 -1.59 1.76", "O 0.59 -0.79 -0.68", "O 1.86 1.15 2.39", "O 2.74 -1.24 0.24", "O -0.05 1.75 -1.78", "O -1.87 -1.24 -2.50", "O -2.68 1.36 -0.04", "O 2.32 -1.20 2.69", "O 2.29 1.30 -0.08", "O -2.29 -1.33 0.14", "O -2.38 1.31 -2.72"], "next_state_found": {"method": "HSE06", "higher_by_eV": {"HSE06": 0.06}, "net_spin_μB": 0, "structure": "One W lies on a 7-fold site of Hf, with 7 O at 1.86 to 2.19 Å. One Sc lies on a 7-fold site of Hf, with 7 O at 2.03 to 2.46 Å. Those two atoms are 3.60 Å apart."}}, {"method": "HSE06", "charge": 0, "stable_for_fermi_levels_eV": [3.04, 3.72], "net_spin_μB": 1, "structure": "One Sc lies on a 7-fold site of Hf, with 7 O at 2.04 to 2.31 Å. One W lies on a 7-fold site of Hf, with 7 O at 1.90 to 2.21 Å. Those two atoms are 3.26 Å apart. Its largest moments, in μB, are 0.74 on W.", "energy_eV": {"HSE06": 18927.583}, "of_which_Kumagai_Oba_correction_eV": 0, "nearest_atoms": ["Sc -1.20 0.23 -1.07", "W 1.20 -0.23 1.07", "O -0.31 0.91 0.88", "O 0.12 -1.64 1.79", "O 0.54 -0.84 -0.69", "O -0.05 1.75 -1.80", "O 2.76 -1.27 0.18", "O 1.84 1.24 2.47", "O -2.73 1.36 -0.05", "O -1.88 -1.24 -2.50", "O 2.33 -1.20 2.68", "O 2.29 1.31 -0.08", "O -2.31 -1.33 0.14", "O -2.39 1.31 -2.73"], "next_state_found": {"method": "HSE06", "higher_by_eV": {"HSE06": 0.05}, "net_spin_μB": 1, "structure": "One Sc lies on a 7-fold site of Hf, with 7 O at 2.05 to 2.28 Å. One W lies on a 7-fold site of Hf, with 7 O at 1.89 to 2.23 Å. Those two atoms are 3.41 Å apart. Its largest moments, in μB, are 0.74 on W."}}, {"method": "HSE06", "charge": -1, "stable_for_fermi_levels_eV": [3.72, 5.11], "net_spin_μB": 2, "structure": "One W lies on a 7-fold site of Hf, with 7 O at 1.99 to 2.20 Å. One Sc lies on a 7-fold site of Hf, with 7 O at 2.06 to 2.35 Å. Those two atoms are 3.25 Å apart. Its largest moments, in μB, are 1.48 on W.", "energy_eV": {"HSE06": 18931.3}, "of_which_Kumagai_Oba_correction_eV": 0.278, "nearest_atoms": ["W 1.22 -0.21 1.05", "Sc -1.22 0.21 -1.05", "O -0.43 0.88 0.86", "O 0.50 -0.89 -0.71", "O -0.08 1.73 -1.81", "O 0.03 -1.70 1.81", "O 2.81 -1.31 0.11", "O 1.84 1.27 2.51", "O -2.81 1.35 -0.08", "O 2.27 1.33 -0.09", "O -1.92 -1.26 -2.51", "O 2.33 -1.21 2.67", "O -2.36 -1.35 0.13", "O -2.42 1.30 -2.75"], "next_state_found": {"method": "HSE06", "higher_by_eV": {"HSE06": 0.05}, "net_spin_μB": 2, "structure": "One Sc lies on a 7-fold site of Hf, with 7 O at 2.05 to 2.30 Å. One W lies on a 7-fold site of Hf, with 7 O at 1.98 to 2.21 Å. Those two atoms are 3.89 Å apart. Its largest moments, in μB, are 1.48 on W."}}, {"method": "HSE06", "charge": -2, "stable_for_fermi_levels_eV": [5.11, 5.69], "net_spin_μB": 3, "structure": "One Sc lies on a 7-fold site of Hf, with 7 O at 2.05 to 2.33 Å. One W lies on a 7-fold site of Hf, with 7 O at 2.03 to 2.73 Å. Those two atoms are 3.83 Å apart. Its largest moments, in μB, are 2.22 on W, 0.12 on O and 0.10 on O.", "energy_eV": {"HSE06": 18936.405}, "of_which_Kumagai_Oba_correction_eV": 0.727, "nearest_atoms": ["Sc -0.23 1.46 1.22", "W 0.23 -1.46 -1.22", "O 2.00 -0.47 -1.14", "O 0.93 2.96 0.46", "O 0.98 -2.28 0.53", "O 1.49 0.35 1.49", "O 1.31 -3.05 -2.13", "O -0.93 0.02 -0.21", "O 0.50 2.12 3.11", "O -1.84 2.58 2.20", "O -1.43 -2.68 -0.43", "O -0.49 -0.13 -2.85", "O -1.37 -0.13 2.41", "O -1.43 2.54 -0.47", "O -1.10 -2.75 -3.21"], "next_state_found": {"method": "HSE06", "higher_by_eV": {"HSE06": 0.32}, "net_spin_μB": 1, "structure": "One Sc lies on a 7-fold site of Hf, with 7 O at 2.06 to 2.38 Å. One W lies on a 7-fold site of Hf, with 7 O at 2.01 to 2.23 Å. Those two atoms are 3.24 Å apart. Its largest moments, in μB, are 0.80 on W."}}, {"method": "HSE06", "charge": -3, "stable_for_fermi_levels_eV": null, "net_spin_μB": 2, "structure": "One Sc lies on a 7-fold site of Hf, with 7 O at 2.04 to 2.38 Å. One W lies 0.41 Å from a 7-fold site of Hf, with 6 O at 2.05 to 2.36 Å. Those two atoms are 3.74 Å apart. Its largest moments, in μB, are 1.81 on W.", "energy_eV": {"HSE06": 18942.443}, "of_which_Kumagai_Oba_correction_eV": 1.314}, {"method": "HSE06", "charge": -4, "stable_for_fermi_levels_eV": null, "net_spin_μB": 1, "structure": "One Sc lies on a 7-fold site of Hf, with 7 O at 2.05 to 2.35 Å. One W lies 0.60 Å from a 7-fold site of Hf, with 6 O at 2.02 to 2.73 Å and 1 Hf at 2.68 Å. Those two atoms are 3.77 Å apart. Its largest moments, in μB, are 0.84 on W.", "energy_eV": {"HSE06": 18947.972}, "of_which_Kumagai_Oba_correction_eV": 2.076}, {"method": "HSE06", "charge": -5, "stable_for_fermi_levels_eV": null, "net_spin_μB": 0, "structure": "One W lies between the sites, with 5 O at 1.99 to 2.45 Å and 2 Hf at 2.72 to 2.79 Å. One Sc lies on a 7-fold site of Hf, with 8 O at 2.03 to 2.77 Å. A 7-fold site of Hf is empty, 1.71 Å from the W and 3.91 Å from the Sc. Those two atoms are 4.64 Å apart. Of the host's other atoms, these have drawn apart: Hf–O from 2.25 to 2.99 Å.", "energy_eV": {"HSE06": 18954.134}, "of_which_Kumagai_Oba_correction_eV": 3.006}], "search": {"charges_tried": [-5, -4, -3, -2, -1, 0, 1, 2, 3], "r2SCAN_relaxations_in_the_small_cell": 529, "r2SCAN_relaxations_in_the_main_cell": 53, "HSE06_relaxations": 33}, "host_crystal": {"lattice": "relaxed in r²SCAN", "primitive_cell_Å": ["5.1140 0.0000 -0.0063", "0.0000 5.1815 0.0000", "-0.8642 0.0000 5.2243"], "atoms_Å": ["Hf 0.8923 0.2168 1.5230", "Hf 3.3574 4.9648 3.6950", "Hf 3.7896 2.8075 1.0828", "Hf 0.4602 2.3740 4.1351", "O -0.1845 3.8465 2.7241", "O 4.4343 1.3350 2.4938", "O 4.0022 1.2557 5.1060", "O 0.2476 3.9258 0.1120", "O 1.6318 0.8613 3.4243", "O 2.6180 4.3202 1.7937", "O 2.1859 3.4521 4.4058", "O 2.0639 1.7294 0.8121"], "static_permittivity_in_r2SCAN_xx_yy_zz": [19.8, 18.3, 15.0], "supercells": {"small": {"atoms": 96, "nearest_image_Å": 10.6}, "main": {"atoms": 144, "nearest_image_Å": 12.4, "matrix": [[-1, 2, -1], [1, 2, 1], [2, -1, -1]], "k_point": [0.23, -0.23, -0.208]}, "large": {"atoms": 288, "nearest_image_Å": 15.9}}}, "notes_on_the_results": {"notes_with_values_in_HSE06_unless_they_name_another_method": ["Sc_Hf(+1) has a state in which atoms of the host have joined or left their sites to take the further holes, which isn't counted. It would lie under the less positive charges for a Fermi level below 0.90 eV. The state that is given lies 0.98 eV above it.", "Sc_Hf(+2) has a state in which atoms of the host have joined or left their sites to take the further holes, which isn't counted. It would lie under the less positive charges for a Fermi level below 0.68 eV.", "W_Hf(-3) has more electrons than such parts usually hold, near the conduction band, so some may be the host's own.", "W_Hf(-4) has a state in which atoms of the host have left their sites, which isn't counted, whether the host or a guest holds the further electrons. It would lie under the more positive charges for a Fermi level above 5.49 eV.", "In HSE06 the host traps a hole by itself, 0.10 eV from the band's edge, so a further one that a defect holds no more than 0.05 eV deeper isn't counted."]}, "run_times": ["search of many r²SCAN relaxations, four at a time, in the small cell, 12 runs (96 atoms): 2,082 to 4,183 s each on 16 vCPUs (AMD EPYC).", "r²SCAN relaxation, in the main cell, 55 runs: 79 to 764 s each on 8 vCPUs (AMD EPYC, Intel Xeon).", "HSE06 band edges, in the primitive cell (12 atoms): 17 s on 32 vCPUs (AMD EPYC).", "r²SCAN band edges, in the primitive cell, 2 runs (12 atoms): 8 to 42 s each on 32 vCPUs (AMD EPYC).", "HSE06 relaxation, in the main cell, 34 runs: 7 to 36 s each on one H100.", "r²SCAN relaxation, in the large cell: 94 s on 32 vCPUs (AMD EPYC).", "r²SCAN relaxation, in the large cell, 6 runs: 8 to 17 s each on one H100.", "PBE0 relaxation, in the main cell, 7 runs: 7 to 15 s each on one H100.", "PBE0 band edges, in the primitive cell (12 atoms): 15 s on 32 vCPUs (AMD EPYC)."]}